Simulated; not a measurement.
{"formula": "K6Hg2O", "space_group": "Fm-3m", "property": "band gap", "method": {"name": "HSE06, without phonons or spin–orbit coupling", "program": "dft", "known_error": "In our tests HSE06 closed several narrow gaps, of up to 0.3 eV, and an optical one of 0.75 eV. A zero can also be false where the real crystal has a lower symmetry."}, "notes": ["The calculation keeps the crystal's symmetry, so it could miss a gap that needs orbitals or charges to order, or atoms to pair."], "caution": "The crystal's structure or ground state is in some doubt; see the notes after the results.", "structure": {"cell": {"a": 11.213}, "sites": [["K", "24e", 0.2289, 0, 0], ["Hg", "8c", 0.25, 0.25, 0.25], ["O", "4a", 0, 0, 0]], "relaxed_in": "r²SCAN", "starting_structure": "a calculated one from the Alexandria database"}, "values": {"band_gap_eV": 0.0, "band_gap_with_spin_orbit_eV": null}, "ground_state": {"method": "r²SCAN", "program": "dft", "energy_above_hull_meV_per_atom": 38, "band_gap_eV": 0.0, "band_gap_with_spin_orbit_eV": 0.0, "magnetic_order": "none"}, "notes_on_the_results": {"notes": ["HSE06 with spin–orbit coupling wasn't run, since so plain a metal would have no gap with it either.", "The remaining notes are on the crystal's structure and ground state.", "Spin–orbit coupling takes the ground state's density of states at the Fermi level from 0.59 to 0.43 per eV per atom. So large a change may come from a sharp peak, and is then unreliable."]}, "run_times": {"this_property": ["HSE06 single point with band energies (9 atoms, 4×4×4 k-mesh, bands at 3 k-points): 41 s on 16 vCPUs (Intel Xeon)."]}}